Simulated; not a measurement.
{"formula": "Tl2SnF4", "space_group": "P2_1/m", "property": "Mössbauer parameters", "of": {"nucleus": "119Sn"}, "method": {"name": "r²SCAN", "program": "dft", "known_error": "In our tests its isomer shifts missed 27 measured ones by 0.12 mm/s on average, and its splittings were typically a quarter off, and too large for tin(II)."}, "notes": ["The parameters are for atoms at rest. Velocities are for the γ ray of 23.87 keV. The splitting has the sign of eQVzz, for the excited level's tabulated quadrupole moment Q of −132 mb (Stone, IAEA, INDC(NDS)-0833, 2021).", "The isomer shift is against CaSnO₃ or SnO₂, from the density at the nucleus by a straight line that is fitted to the measured shifts of 27 sites. How well it ranks similar crystals hasn't been tested.", "Spin–orbit coupling is left out, which can move the gradients at and beside Tl and Sn. In our tests it moved some heavy elements' by next to nothing, and Bi's in Bi₂Se₃ by over half.", "The remaining notes are on the crystal's structure and ground state.", "Without spin–orbit coupling, the gap in r²SCAN of a halide of Tl or Pb is typically about 10% too narrow."], "structure": {"cell": {"a": 6.515, "b": 6.106, "c": 7.936, "beta": 115.44}, "sites": [["Tl", "2e", 0.1066, 0.25, 0.1611], ["Tl", "2e", 0.7581, 0.25, 0.5137], ["Sn", "2e", 0.3958, 0.25, 0.8444], ["F", "2e", 0.3387, 0.25, 0.571], ["F", "2e", 0.7602, 0.25, 0.8512], ["F", "4f", 0.1294, 0.0136, 0.74]], "relaxed_in": "r²SCAN", "starting_structure": "a calculated one from the Alexandria database"}, "values": {"sites": {"Sn": {"isomer_shift_mm_per_s": 3.06, "quadrupole_splitting_mm_per_s": 2.04, "Vzz_1e21_V_per_m2": -24.1, "asymmetry": 0.37, "Vzz_axis": "at 24° to its shortest bond (to F)"}}}, "ground_state": {"method": "r²SCAN", "program": "dft", "energy_above_hull_meV_per_atom": 43, "magnetic_order": "none"}, "notes_on_the_results": {"notes": ["By Löwdin's projections, Sn's valence shell holds 1.62 s and 1.24 p electrons, of which the p orbital along the axis of Vzz holds 0.55 electrons, and the two across it 0.34 each on average. These counts move charge from anions to cations, so they compare only between sites with like neighbours, and to about 0.03 electron. In our tests such counts followed large changes of a gradient, but not always those of about 10%. In a few test crystals an s electron was worth about +3.6 mm/s of shift, and a p electron −0.4."]}, "run_times": {"this_property": ["r²SCAN single point with electric field gradients (14 atoms, 150 k-points): 4 s on 16 vCPUs (AMD EPYC).", "r²SCAN single point (14 atoms, 150 k-points): 17 s on 16 vCPUs (Intel Xeon).", "Together these used 5.6 vCPU-minutes."]}}